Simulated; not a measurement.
{"formula": "SrNi6In6", "space_group": "Immm", "property": "Bader charges", "method": {"name": "r²SCAN, with Bader's analysis of the density", "program": "our DFT code", "known_error": "In our tests on over 100 crystals, our DFT code's and VASP's mean charges of an element differed by 0.01 e in the median, and by about 0.3 e at most, in perchlorates, where our DFT code's match a calculation with all the electrons."}, "notes": ["Sites are numbered by element in the order of the structure's list, and are given only where an element's atoms differ by 0.05 e or more.", "A Bader charge is not an oxidation state: in a salt it's usually smaller, and in an alloy it also counts how the atoms share the space.", "Our own script averages the atoms' charges, and gives any maximum of the density on a bond between two like atoms of a non-metal or metalloid to those atoms.", "Electrons between the atoms, as in an electride, count as an atom's unless the density has a maximum there."], "values": {"mean_charges_e": {"Sr": 1.25, "Ni": -0.37, "In": 0.16}, "charges_of_unlike_sites_e": {"In1": 0.16, "In2": 0.2, "In3": 0.12}, "mean_basin_volumes_Å3": {"Sr": 16.6, "Ni": 14.5, "In": 19.1}}, "structure": {"cell": {"a": 5.299, "b": 8.96, "c": 9.204}, "sites": [["Sr", "2a", 0, 0, 0], ["Ni", "4h", 0, 0.2596, 0.5], ["Ni", "8k", 0.25, 0.25, 0.25], ["In", "4g", 0, 0.3334, 0], ["In", "4i", 0, 0, 0.3435], ["In", "4j", 0.5, 0, 0.1825]], "relaxed_in": "r²SCAN", "starting_structure": "a calculated one from the Alexandria database"}, "ground_state": {"method": "r²SCAN", "program": "our DFT code", "energy_above_hull_meV_per_atom": 96, "magnetic_order": "none"}, "run_times": {"this_property": ["Our DFT code, r²SCAN single point with Bader charges (13 atoms, 500 k-points): 17 s on 16 vCPUs (AMD EPYC)."]}}